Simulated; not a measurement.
{"formula": "Co4Pt5", "space_group": "I4/mmm", "property": "electric field gradients and quadrupole couplings", "method": {"name": "r²SCAN", "program": "dft", "known_error": "These runs use the DFT code's usual PAW data, as the ground state did."}, "notes": ["The gradients are for atoms at rest. Vzz is the tensor's principal value of largest size. A coupling is the size of eQVzz/h, for the isotope's tabulated quadrupole moment Q (Stone, IAEA, INDC(NDS)-0833, 2021). A site's number counts its element's sites in the structure's order.", "Spin–orbit coupling is left out, which can move the gradients at and beside Pt. In our tests it moved some heavy elements' by next to nothing, and Bi's in Bi₂Se₃ by over half.", "The gradients are those of the magnetic state, whose order, uneven filling of the orbitals or slight distortion can give a site a gradient or an asymmetry that the structure's symmetry forbids. Where it makes a site's atoms differ, the largest is given. An NQR line leaves out the hyperfine field of that order, which would split it.", "The remaining notes are on the crystal's structure and ground state.", "r²SCAN puts the magnetic metals Cr, Fe and Co too low in energy beside many of their compounds, so one that has been made can seem unstable, most of all where that element is among its competing phases.", "r²SCAN can give a metal moments that are too large, or that the real one lacks, and can choose the wrong order."], "caution": "Some of these results are doubtful; see the notes after them.", "structure": {"cell": {"a": 7.987, "c": 3.822}, "sites": [["Co", "8i", 0.3517, 0, 0], ["Pt", "2a", 0, 0, 0], ["Pt", "8h", 0.3294, 0.3294, 0]], "relaxed_in": "r²SCAN", "starting_structure": "a calculated one from the Alexandria database"}, "values": {"sites": {"Co": {"Vzz_1e21_V_per_m2": -2.09, "asymmetry": 0.72, "isotope": "59Co", "quadrupole_coupling_size_MHz": 21.2, "highest_NQR_line_MHz": 4.3}, "Pt1": {"Vzz_1e21_V_per_m2": -10.0, "asymmetry": 0.0, "Vzz_axis": "along c"}, "Pt2": {"Vzz_1e21_V_per_m2": -6.58, "asymmetry": 0.93, "Vzz_axis": "at right angles to c"}}}, "ground_state": {"method": "r²SCAN", "program": "dft", "energy_above_hull_meV_per_atom": 48, "magnetic_order": "ferromagnetic"}, "notes_on_the_results": {"notes": ["By Löwdin's projections in the DFT code, Pt1's d orbitals hold 9.00 electrons, and dxy + dx²−y² − (dxz + dyz)/2 − dz² is +0.07, with z along the axis of Vzz; Pt2's d orbitals hold 9.01 electrons, and dxy + dx²−y² − (dxz + dyz)/2 − dz² is +0.05, with z along the axis of Vzz. These counts move charge from anions to cations, so they compare only between sites with like neighbours, and to about 0.03 electron. A positive imbalance makes Vzz more positive, but uneven p orbitals, which aren't counted, often outweigh it.", "The gradient at Pt1 and Pt2 is what is left of large parts that cancel.", "At Co, a coarser mesh of k-points may change the gradient by up to a quarter, or by 0.04 × 10²¹ V/m² where it is small.", "We haven't compared a gradient at Pt1 and Pt2 with measurement, so the known error doesn't cover it.", "Where the asymmetry is near 1, Vzz's sign and axis say little.", "The remaining notes are on the crystal's structure and ground state.", "Another structure of this formula, one from Alexandria in space group I4/mmm too but with its atoms arranged differently, lies 9 meV per atom below the crystal."]}, "run_times": {"this_property": ["r²SCAN single point with electric field gradients (9 atoms, 3,993 k-points, spin-polarised): 2.1 min on 16 vCPUs (Intel Xeon).", "r²SCAN single point with electric field gradients on a coarser k-mesh as a check (9 atoms, 1,536 k-points, spin-polarised): 1.8 min on 4 vCPUs (Intel Xeon).", "r²SCAN single point (9 atoms, 1,296 k-points, spin-polarised): 51 s on 16 vCPUs (AMD EPYC).", "Together these used 54 vCPU-minutes."]}}